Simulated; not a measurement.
{"formula": "Rb2Pu2HfSe6", "space_group": "C2/m", "property": "orbital make-up of the electronic states", "method": {"name": "r²SCAN+rVV10, with Löwdin's projections of the states", "program": "our DFT code", "known_error": "In our tests on 61 crystals, our DFT code and VASP agreed within 0.05 eV on a centre and 1 point on a share nine times in ten, but another choice of orbitals often changes a share by 10 to 60% of itself, and typically moves a centre by 0.1 eV, or by 0.3 for an early metal's d and 0.7 for a metal's p."}, "notes": ["Our DFT code projects the states on free atoms' orbitals, made orthogonal by Löwdin's method, and our own script averages over energy, so counts and shares are approximate.", "A shell's centre is the mean energy of the middle 80% of its filled states, over all its element's atoms, and its marks are the means around their 10% and 90% points. Its count includes its share of the bonds, so a formally empty shell has one too.", "Energies are from the valence-band top, and states are counted down to −12 eV, or −17 for Rb 4p, Pu 6d, Hf 5d and Se 4p. A shell may have gaps between its marks, so its centre is a mean and needn't be a level. Weight in a distant band can pull a mark far out, and the centre too.", "In reality the 5f states of Pu are much changed by spin–orbit coupling and by correlation, which are left out, so their figures are only a rough guide.", "The shares of the highest filled and the lowest empty state are means over any states that are degenerate with them. Those within 0.3 eV can differ, since a flatter band nearby can outweigh that state.", "The rest of the states lies in shells that aren't named, such as most elements' outer s, or in no orbital, as between the atoms. Most metals' empty p shells aren't projected on, so their neighbours' counts and shares take in part of that weight.", "The d shell of Pu is wide enough to take in part of the neighbours' states, so its weight in the filled states can be too high.", "These states are calculated without spin–orbit coupling, which would split Hf 5d, Rb 4p and Se 4p.", "The remaining notes are on the crystal's structure and ground state.", "A partly filled 5f shell has several states in r²SCAN, and a calculation can end in one that is up to 0.1 eV per atom above the lowest, with another gap and another ranking of the magnetic orders.", "r²SCAN puts the filled 5f levels of plutonium too high and the empty ones too low, so the real gap may be much wider than r²SCAN's.", "r²SCAN+rVV10 can choose the wrong magnetic order, or give one to a crystal that really has none."], "caution": "The crystal's structure or ground state is in some doubt; see the notes after the results.", "structure": {"cell": {"a": 7.228, "b": 12.284, "c": 8.369, "beta": 107.25}, "sites": [["Rb", "4g", 0, 0.1726, 0], ["Pu", "4h", 0, 0.3332, 0.5], ["Hf", "2c", 0, 0, 0.5], ["Se", "4i", 0.2419, 0, 0.3087], ["Se", "8j", 0.223, 0.1546, 0.6933]], "relaxed_in": "r²SCAN+rVV10", "starting_structure": "a calculated one from the Alexandria database"}, "values": {"filled_shells": {"Rb 4p": {"electrons_per_atom": 6.0, "centre_eV": -11.63, "lower_mark_eV": -12.0, "upper_mark_eV": -11.5}, "Pu 6d": {"electrons_per_atom": 2.0, "centre_eV": null, "lower_mark_eV": null, "upper_mark_eV": -2.1}, "Pu 5f": {"electrons_per_atom": 5.3, "centre_eV": -0.86, "lower_mark_eV": -2.1, "upper_mark_eV": -0.3}, "Hf 5d": {"electrons_per_atom": 2.5, "centre_eV": null, "lower_mark_eV": null, "upper_mark_eV": -2.4}, "Se 4p": {"electrons_per_atom": 4.7, "centre_eV": -2.76, "lower_mark_eV": -4.1, "upper_mark_eV": -1.6}}, "shares_within_0.3_eV_of_the_valence_band_top_percent": {"Pu 5f": 91, "Se 4p": 7, "Pu 6d": 1, "the rest": 1}, "shares_within_0.3_eV_of_the_conduction_band_bottom_percent": {"Pu 5f": 88, "Se 4p": 5, "Hf 5d": 3, "Pu 6d": 3, "the rest": 2}, "shares_of_the_highest_filled_state_percent": {"Se 4p": 49, "Pu 5f": 48, "Pu 6d": 2, "the rest": 1}, "shares_of_the_lowest_empty_state_percent": {"Pu 5f": 74, "Hf 5d": 16, "Pu 6d": 4, "Se 4p": 3, "the rest": 3}, "other_spins_edge_below_the_valence_band_top_eV": 1.26, "other_spins_edge_above_the_conduction_band_bottom_eV": 0.64, "top_and_bottom_have_opposite_spins": false}, "ground_state": {"method": "r²SCAN+rVV10", "program": "our DFT code", "energy_above_hull_meV_per_atom": 9, "magnetic_order": "ferromagnetic", "kind_of_order_is_decided_in_this_method": false}, "notes_on_the_results": {"notes": ["Part of Pu 6d lies far down, among the s bands, which pull its lower mark down to −12.9 eV, and can pull its centre too, which comes out at −4.79 eV, so neither is given as a value.", "Part of Hf 5d lies far down, among the s bands, which pull its lower mark down to −10.2 eV, and can pull its centre too, which comes out at −3.75 eV, so neither is given as a value.", "The highest energy at which Rb 4p holds most of the states is −11.34 eV, and the next band begins 6.45 eV above that.", "The remaining notes are on the crystal's structure and ground state.", "The ground state's moments on plutonium are the spins alone, without the orbital moments that spin–orbit coupling brings. The real moments on plutonium, and their order, may be quite different, or they may vanish.", "The magnetic order is undecided, since the lowest states are too close to rank with confidence."]}, "run_times": {"this_property": ["Our DFT code, r²SCAN+rVV10 single point with density of states (11 atoms, 100 k-points, 567-point k-mesh for the density of states, spin-polarised): 2.7 min on 16 vCPUs (Intel Xeon)."]}}